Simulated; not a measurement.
{"formula": "TiSb(PO4)3", "space_group": "R3c", "property": "Raman spectrum", "method": {"name": "harmonic modes at Γ, from force constants, Born charges and Raman tensors by perturbation theory in r²SCAN, with Placzek's formula for a powder's areas at 532 nm and 300 K, off resonance", "program": "The DFT code, with our own scripts for the modes, their symmetries and their areas", "known_error": "In our tests on 40 insulators, half of 110 measured Raman lines were met within 1.4%, and nine in ten within 7%; none of those crystals had an imaginary mode at Γ."}, "notes": ["Strongest means of largest area. Widths aren't calculated, and a narrow line may stand taller.", "A mode whose frequency is imaginary or zero has no Raman strength.", "Only a few kinds of bond are examined in naming a mode's motion, so it may also stretch others.", "Polar modes are given at their transverse frequencies, with only the Raman area that is scattered within about 15 cm⁻¹ of those. Their longitudinal and oblique waves scatter at other frequencies, and are left out of the lines, the total and the shares.", "A negative frequency is an imaginary one.", "Stability away from Γ wasn't calculated.", "The values leave out spin–orbit coupling.", "The remaining notes are on the crystal's structure and ground state.", "In a wide-gap oxide of Ti, V, Nb, Ta, Mo or W, the gap in r²SCAN is typically 0 to 15% below the measured edge of absorption, by our tests."], "caution": "Some of these results are doubtful; see the notes after them.", "values": {"lines_allowed_by_symmetry": 49, "strongest_line_cm-1": null, "strongest_line_percent_of_area": null, "strongest_line_efficiency_1e-9_per_cm_per_sr": null, "total_efficiency_1e-9_per_cm_per_sr": null, "lines": [{"frequency_cm-1": -28, "symmetry": "E", "area_percent_of_strongest": null, "kinetic_energy_and_motion": "O 91%; turns PO₄ groups"}, {"frequency_cm-1": 103, "symmetry": "E", "area_percent_of_strongest": null, "kinetic_energy_and_motion": "O 87%; turns PO₄ groups"}, {"frequency_cm-1": 116, "symmetry": "E", "area_percent_of_strongest": null, "kinetic_energy_and_motion": "O 86%; turns PO₄ groups"}, {"frequency_cm-1": 116, "symmetry": "A1", "area_percent_of_strongest": null, "kinetic_energy_and_motion": "O 75%, Sb 15%; turns PO₄ groups"}, {"frequency_cm-1": 136, "symmetry": "A1", "area_percent_of_strongest": null, "kinetic_energy_and_motion": "O 91%; turns PO₄ groups"}, {"frequency_cm-1": 148, "symmetry": "E", "area_percent_of_strongest": null, "kinetic_energy_and_motion": "O 59%, P 19%; shifts PO₄ groups"}, {"frequency_cm-1": 167, "symmetry": "A1", "area_percent_of_strongest": null, "kinetic_energy_and_motion": "O 61%, P 19%"}, {"frequency_cm-1": 172, "symmetry": "E", "area_percent_of_strongest": null, "kinetic_energy_and_motion": "O 41%, Sb 35%, P 19%"}, {"frequency_cm-1": 180, "symmetry": "A1", "area_percent_of_strongest": null, "kinetic_energy_and_motion": "O 68%, P 21%; shifts PO₄ groups"}, {"frequency_cm-1": 191, "symmetry": "E", "area_percent_of_strongest": null, "kinetic_energy_and_motion": "O 65%, Ti 17%"}, {"frequency_cm-1": 203, "symmetry": "E", "area_percent_of_strongest": null, "kinetic_energy_and_motion": "O 79%; turns PO₄ groups"}, {"frequency_cm-1": 222, "symmetry": "E", "area_percent_of_strongest": null, "kinetic_energy_and_motion": "O 70%"}, {"frequency_cm-1": 249, "symmetry": "E", "area_percent_of_strongest": null, "kinetic_energy_and_motion": "O 51%, Sb 39%"}, {"frequency_cm-1": 255, "symmetry": "E", "area_percent_of_strongest": null, "kinetic_energy_and_motion": "O 89%; turns PO₄ groups"}, {"frequency_cm-1": 258, "symmetry": "A1", "area_percent_of_strongest": null, "kinetic_energy_and_motion": "O 72%, Ti 18%; turns PO₄ groups"}, {"frequency_cm-1": 278, "symmetry": "E", "area_percent_of_strongest": null, "kinetic_energy_and_motion": "O 80%; shifts PO₄ groups"}, {"frequency_cm-1": 302, "symmetry": "A1", "area_percent_of_strongest": null, "kinetic_energy_and_motion": "O 69%, Ti 29%"}, {"frequency_cm-1": 314, "symmetry": "E", "area_percent_of_strongest": null, "kinetic_energy_and_motion": "O 75%, Ti 15%"}, {"frequency_cm-1": 336, "symmetry": "E", "area_percent_of_strongest": null, "kinetic_energy_and_motion": "O 66%, Ti 29%"}, {"frequency_cm-1": 344, "symmetry": "E", "area_percent_of_strongest": null, "kinetic_energy_and_motion": "O 64%, Ti 32%"}, {"frequency_cm-1": 359, "symmetry": "E", "area_percent_of_strongest": null, "kinetic_energy_and_motion": "O 92%; bends PO₄ groups"}, {"frequency_cm-1": 366, "symmetry": "A1", "area_percent_of_strongest": null, "kinetic_energy_and_motion": "O 87%"}, {"frequency_cm-1": 410, "symmetry": "E", "area_percent_of_strongest": null, "kinetic_energy_and_motion": "O 93%; bends PO₄ groups"}, {"frequency_cm-1": 412, "symmetry": "A1", "area_percent_of_strongest": null, "kinetic_energy_and_motion": "O 94%; bends PO₄ groups"}, {"frequency_cm-1": 413, "symmetry": "E", "area_percent_of_strongest": null, "kinetic_energy_and_motion": "O 86%; bends PO₄ groups"}, {"frequency_cm-1": 417, "symmetry": "E", "area_percent_of_strongest": null, "kinetic_energy_and_motion": "O 89%; bends PO₄ groups"}, {"frequency_cm-1": 435, "symmetry": "E", "area_percent_of_strongest": null, "kinetic_energy_and_motion": "O 92%; bends PO₄ groups"}, {"frequency_cm-1": 448, "symmetry": "A1", "area_percent_of_strongest": null, "kinetic_energy_and_motion": "O 94%; bends PO₄ groups"}, {"frequency_cm-1": 533, "symmetry": "E", "area_percent_of_strongest": null, "kinetic_energy_and_motion": "O 54%, P 43%; bends PO₄ groups"}, {"frequency_cm-1": 547, "symmetry": "E", "area_percent_of_strongest": null, "kinetic_energy_and_motion": "O 52%, P 47%; bends PO₄ groups"}, {"frequency_cm-1": 559, "symmetry": "A1", "area_percent_of_strongest": null, "kinetic_energy_and_motion": "O 42%, P 41%; bends PO₄ groups"}, {"frequency_cm-1": 574, "symmetry": "E", "area_percent_of_strongest": null, "kinetic_energy_and_motion": "O 49%, P 36%; bends PO₄ groups"}, {"frequency_cm-1": 595, "symmetry": "E", "area_percent_of_strongest": null, "kinetic_energy_and_motion": "O 47%, P 39%; bends PO₄ groups"}, {"frequency_cm-1": 598, "symmetry": "A1", "area_percent_of_strongest": null, "kinetic_energy_and_motion": "O 48%, P 39%; bends PO₄ groups"}, {"frequency_cm-1": 613, "symmetry": "A1", "area_percent_of_strongest": null, "kinetic_energy_and_motion": "O 59%, P 40%; bends PO₄ groups"}, {"frequency_cm-1": 629, "symmetry": "E", "area_percent_of_strongest": null, "kinetic_energy_and_motion": "O 59%, P 37%; bends PO₄ groups"}, {"frequency_cm-1": 662, "symmetry": "E", "area_percent_of_strongest": null, "kinetic_energy_and_motion": "O 58%, P 31%; bends PO₄ groups"}, {"frequency_cm-1": 956, "symmetry": "E", "area_percent_of_strongest": null, "kinetic_energy_and_motion": "O 68%, P 32%; stretches P–O antisymmetrically"}, {"frequency_cm-1": 1004, "symmetry": "E", "area_percent_of_strongest": null, "kinetic_energy_and_motion": "O 68%, P 31%; stretches P–O antisymmetrically"}, {"frequency_cm-1": 1015, "symmetry": "A1", "area_percent_of_strongest": null, "kinetic_energy_and_motion": "O 72%, P 28%; stretches P–O antisymmetrically"}, {"frequency_cm-1": 1029, "symmetry": "E", "area_percent_of_strongest": null, "kinetic_energy_and_motion": "O 65%, P 35%; stretches P–O antisymmetrically"}, {"frequency_cm-1": 1039, "symmetry": "E", "area_percent_of_strongest": null, "kinetic_energy_and_motion": "O 62%, P 38%; stretches P–O antisymmetrically"}, {"frequency_cm-1": 1062, "symmetry": "A1", "area_percent_of_strongest": null, "kinetic_energy_and_motion": "O 58%, P 41%; stretches P–O antisymmetrically"}, {"frequency_cm-1": 1064, "symmetry": "E", "area_percent_of_strongest": null, "kinetic_energy_and_motion": "O 68%, P 31%; stretches P–O antisymmetrically"}, {"frequency_cm-1": 1077, "symmetry": "E", "area_percent_of_strongest": null, "kinetic_energy_and_motion": "O 72%, P 27%; stretches P–O antisymmetrically"}, {"frequency_cm-1": 1092, "symmetry": "E", "area_percent_of_strongest": null, "kinetic_energy_and_motion": "O 95%; stretches P–O"}, {"frequency_cm-1": 1102, "symmetry": "E", "area_percent_of_strongest": null, "kinetic_energy_and_motion": "O 88%; stretches P–O"}, {"frequency_cm-1": 1121, "symmetry": "A1", "area_percent_of_strongest": null, "kinetic_energy_and_motion": "O 98%; stretches P–O symmetrically"}, {"frequency_cm-1": 1244, "symmetry": "A1", "area_percent_of_strongest": null, "kinetic_energy_and_motion": "O 70%, P 30%; stretches P–O antisymmetrically"}], "optical_modes_by_where_symmetry_allows_them": {"Raman and infrared": "16A1 + 33E", "neither Raman nor infrared": "17A2"}, "mean_electronic_permittivity": 3.09}, "structure": {"cell": {"a": 8.542, "c": 21.921}, "sites": [["Ti", "6a", 0, 0, 0.0019], ["Sb", "6a", 0, 0, 0.2169], ["P", "18b", 0.0498, 0.3804, 0.277], ["O", "18b", 0.0246, 0.1951, 0.555], ["O", "18b", 0.0323, 0.1926, 0.2715], ["O", "18b", 0.1679, 0.4568, 0.3351], ["O", "18b", 0.1623, 0.4682, 0.6204]], "relaxed_in": "r²SCAN", "starting_structure": "a calculated one from the Materials Project"}, "ground_state": {"method": "r²SCAN", "program": "dft", "energy_above_hull_meV_per_atom": 0, "magnetic_order": "none"}, "notes_on_the_results": {"notes": ["By the unsettled areas, the line of largest area above 50 cm⁻¹, at 412 cm⁻¹ and of symmetry A1, has an efficiency of 96.9 × 10⁻⁹ per cm and steradian, and 16% of the area of all the transverse lines above 50 cm⁻¹. Together, they have 617 × 10⁻⁹ per cm and steradian.", "A spectrum might not resolve the strongest and the lines at 410.0 and 413.1 cm⁻¹. As one line, they would have an efficiency of 123 × 10⁻⁹ per cm and steradian, but only vibrations that symmetry makes equal count as one line here.", "No strongest line or area counts as a value, since the structure is unstable as calculated.", "In the vibration at 412 cm⁻¹, with the largest move of an atom taken as 0.1 Å, the first-order changes of length include +0.01 to +0.03 Å for P–O (1.51 to 1.55 Å long, and changing most at 1.55), +0.01 to +0.04 Å for Ti–O (1.91 to 1.95 Å long, and changing most at 1.95) and +0.03 Å for Sb–O (1.94 to 1.95 Å long).", "For the three strongest lines by the unsettled areas, the sites with at least 15% of the kinetic energy are: O4 (27%), O2 (26%), O3 (21%) and O1 (19%) in the A1 line at 412 cm⁻¹; P (31%), O2 (24%), O1 (22%) and O4 (17%) in the E line at 1064 cm⁻¹; O4 (43%) and P (38%) in the E line at 1039 cm⁻¹. An element's sites are numbered in the structure's order.", "An imaginary frequency means that in r²SCAN the crystal would distort along that vibration. Moving the atoms along the vibration at 76i cm⁻¹ would lower the space group to R3.", "An imaginary mode, A2 at 76i cm⁻¹, isn't Raman-active, and so isn't among the lines."]}, "run_times": {"this_property": ["r²SCAN DFPT Γ-point phonons, permittivity and Born charges with their ground state (34 atoms, 3×3×3 k-mesh, further k-points of its own for the field's response): 1.8 min on 16 vCPUs (AMD EPYC).", "r²SCAN DFPT Raman tensors and χ⁽²⁾ with their ground state (34 atoms, 2×2×2 k-mesh, 3×3×3 k-mesh for the density and further k-points of its own for the field's response): 2.0 min on 16 vCPUs (AMD EPYC).", "Together these used 62 vCPU-minutes."]}}